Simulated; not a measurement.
{"formula": "PaNp2O6", "space_group": "Immm", "property": "magnetic ground state among collinear orders", "method": {"name": "r²SCAN", "program": "dft", "known_error": "On compounds of Ce, Yb and the actinides in our tests, it told rightly whether a magnet has a net moment or is an antiferromagnet in 29 of 41, and gave moments to 30 of 43 that have no magnetic order."}, "notes": ["The moments are spins alone, and a site's is that within a sphere whose radius is about 0.4 of its atom's shortest bond.", "The values with spin–orbit coupling rest on a further run, with no atom moved and the spins started along c. All the others leave it out. A small change in an actinide's spin doesn't show that the coupling matters little.", "Few compounds of Pa have been made, so a missing competing phase is likelier than usual.", "A partly filled 5f shell has several states in r²SCAN, and a calculation can end in one that is up to 0.1 eV per atom above the lowest, with another gap and another ranking of the magnetic orders.", "The moments on neptunium are the spins alone, without the orbital moment, which opposes the spin and is usually as large or larger. The real moments on neptunium, and their order, may be quite different, or they may vanish.", "r²SCAN can give a metal moments that are too large, or that the real one lacks, and can choose the wrong order."], "caution": "Some of these results are doubtful; see the notes after them.", "structure": {"cell": {"a": 3.88, "b": 5.46, "c": 11.491}, "sites": [["Pa", "2a", 0, 0, 0], ["Np", "4i", 0, 0, 0.3325], ["O", "4h", 0, 0.2614, 0.5], ["O", "8l", 0, 0.2438, 0.1611]], "relaxed_in": "r²SCAN", "starting_structure": "a calculated one from the Alexandria database"}, "values": {"magnetic_order": "antiferromagnetic", "kind_of_order_is_decided_in_this_method": false, "net_moment_μB_per_formula_unit": 0.0, "site_moments_μB": {"Np": [3.0, -3.0]}, "with_spin_orbit": {"sizes_of_spin_moments_μB": {"Np": 2.84}}, "without_it_on_the_same_k_points": {"sizes_of_spin_moments_μB": {"Np": 3.0}}, "list_of_orders": [{"order": "parallel spins", "energy_meV_per_magnetic_atom": 0}, {"order": "spins opposed in 1/7 of the Np–Np pairs at 3.85 Å", "energy_meV_per_magnetic_atom": 0.2}, {"order": "spins opposed in 3/7 of the Np–Np pairs at 3.85 Å", "energy_meV_per_magnetic_atom": 8.3}, {"order": "spins opposed in 4/7 of the Np–Np pairs at 3.85 Å", "energy_meV_per_magnetic_atom": 8.3}, {"order": "the ground state's order (spins opposed in 2/7 of the Np–Np pairs at 3.85 Å)", "energy_meV_per_magnetic_atom": 10.9}]}, "ground_state": {"method": "r²SCAN", "program": "dft", "energy_above_hull_meV_per_atom": 3}, "notes_on_the_results": {"notes": ["By their coarse meshes of k-points, the list's energies can be several meV off.", "The magnetic order is undecided, since the lowest states are too close to rank with confidence. One of them has a net moment of 7.0 μB per formula unit, and the values are for another. Spins are opposed in 2/5 of the Np–Np pairs at 3.85 Å and in none at 3.88 Å. The spins form (011) layers 1.6 to 3.3 Å apart, two up and two down.", "This is the lowest state found from ten collinear starts. The list's distances and energies, per Np, are from rougher runs with fewer k-points, on the structure relaxed from parallel spins. With the two compared states relaxed and with the full k-points, this state lies 0.5 meV per Np below parallel spins. The list leaves out further states, from +9.1 up.", "In its magnetic order, a distortion strains the crystal by up to 0.6%, which is averaged out in the structure that is given. Before that averaging, Np has 8 O at 2.36 to 2.42 Å.", "r²SCAN puts the filled 5f levels of protactinium and neptunium too high and the empty ones too low, which can close a gap. Such salts are usually insulators, so the real crystal may well have a gap."]}}